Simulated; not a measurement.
{"formula": "La3Ni", "space_group": "Pnma", "property": "relaxed structure and ground state", "method": {"name": "rev-vdW-DF2", "program": "VASP 6.6.1", "in_general": "The crystal is relaxed with density functional theory in VASP, a plane-wave PAW code, using rev-vdW-DF2, a nonlocal van der Waals functional, with spin. DFT starts from a learned potential's guess (PET-MAD or PET-OMat) where that lies near the starting structure, and from the starting structure too where the guess goes far. A few collinear magnetic orders are tried wherever a moment survives, and the relaxation keeps the starting symmetry unless such an order lowers it. All this is at 0 K, for perfectly ordered crystals, without zero-point energy, spin–orbit coupling or a Hubbard U. VASP gives the energies, forces and stresses, and our own optimiser moves the atoms and the cell, with the stress corrected for the finite cutoff."}, "structure": {"cell": {"a": 7.093, "b": 10.107, "c": 6.518}, "sites": [["La", "4c", 0.0334, 0.25, 0.1477], ["La", "8d", 0.1708, 0.0663, 0.6697], ["Ni", "4c", 0.3794, 0.25, 0.9229]], "relaxed_in": "rev-vdW-DF2", "starting_structure": "a calculated one from the Materials Project", "before_relaxation": {"space_group": "Pnma", "cell": {"a": 7.111, "b": 10.253, "c": 6.682}, "sites": [["La", "4c", 0.0423, 0.25, 0.1447], ["La", "8d", 0.1628, 0.0697, 0.6754], ["Ni", "4c", 0.3789, 0.25, 0.9331]]}}, "values": {"volume_Å3_per_atom": 29.2, "density_g_per_cm3": 6.76, "formation_energy_eV_per_atom": -0.201, "band_gap_eV": 0.0, "magnetic_order": "none"}, "notes_on_the_results": {"notes": ["Relaxed La₃Ni: space group Pnma, 16 atoms in the primitive cell, 29.20 Å³ per atom, 6.76 g/cm³", "Neighbours: La1 has 2 Ni at 2.86 and 3.00 Å (142° apart) and 12 La at 3.71 to 4.00 Å [1 more Ni at 3.88 Å]. La2 has 3 Ni (1 at 2.84, 1 at 2.89 and 1 at 3.60 Å, the nearest two 94° apart) and 11 La at 3.54 to 4.00 Å. Ni has 8 La (6 at 2.84 to 3.00 and 2 at 3.60 Å).", "Formation energy: −0.201 eV per atom, from double hcp La (space group P6_3/mmc) and ferromagnetic fcc Ni (space group Fm-3m).", "Magnetism: no moments. No lower state came from starting with parallel or opposed spins.", "Band gap (rev-vdW-DF2): none, so it is a metal. The density of states at the Fermi level, averaged over about 0.1 eV, is 1.14 per eV per atom."]}, "run_times": {"this_calculation": ["VASP, rev-vdW-DF2 single point, 19 runs (16 atoms): from 4.3 min (12 k-points, spin-polarised, light settings) to 17 min (72 k-points, spin-polarised, light settings) on 32 vCPUs, summing to 3.1 h.", "The learned potential PET-OMat, finite-difference Hessian to precondition DFT's relaxation (16 atoms): 8 s on 4 vCPUs (AMD EPYC).", "VASP, rev-vdW-DF2 relaxation (16 atoms, 54 k-points, 9 steps): 61 min on 32 vCPUs (AMD EPYC).", "VASP, rev-vdW-DF2 single point with band energies (16 atoms, 96 k-points, bands at 72 k-points): 30 min on 32 vCPUs (AMD EPYC).", "Together these used 149 vCPU-hours."]}}